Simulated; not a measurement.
{"formula": "ErMoO4Cl", "space_group": "C2/m", "property": "a calculation that gave no result", "of": {"calculation": "the study of a defect in DD-RSH-CAM", "settings": {"put": "vacancy", "on": "Cl"}}, "method": {"name": "the study of a defect in DD-RSH-CAM, for the crystal as relaxed in r²SCAN", "program": "VASP 6.6.1"}, "notes": ["The remaining notes are on the crystal's structure and ground state.", "Er is calculated as trivalent, with its 4f electrons held in the core, so their moment and levels are left out. Its PAW file is pslibrary's, regenerated with an added f projector that was set by agreement with VASP.", "The gap in r²SCAN is usually too narrow, but the 4f levels that are left out, above all Pr's and Tb's, can really lie inside a wide gap, and make the real one narrower still."], "structure": {"cell": {"a": 10.157, "b": 7.162, "c": 6.785, "beta": 107.41}, "sites": [["Er", "4i", 0.2229, 0, 0.1105], ["Mo", "4i", 0.3626, 0, 0.7314], ["O", "4i", 0.2954, 0, 0.4636], ["O", "4i", 0.4569, 0, 0.1989], ["O", "8j", 0.2006, 0.309, 0.1534], ["Cl", "4i", 0.0093, 0, 0.7645]], "relaxed_in": "r²SCAN", "starting_structure": "a calculated one from the Materials Project"}, "ground_state": {"method": "r²SCAN", "program": "our DFT code", "energy_above_hull_meV_per_atom": 0, "magnetic_order_without_4f_moments": "none"}, "notes_on_the_results": {"notes": ["Not enough of the hybrid's runs finished soundly to give an energy."]}, "run_times": {"this_calculation": ["Our DFT code, r²SCAN DFPT permittivity and Born charges with their ground state (14 atoms, 48 k-points): 57 s on 16 vCPUs (AMD EPYC).", "Our DFT code, RPA@r²SCAN dielectric matrix at one q-point with its ground state (14 atoms, 4 k-points, 982 empty bands, 150 eV screening cutoff): 22 s on 16 vCPUs (AMD EPYC).", "Our DFT code, DD-RSH-CAM single point (14 atoms, 48 k-points): 89 s on 16 vCPUs (AMD EPYC).", "Our DFT code, DD-RSH-CAM's screened stand-in single point with band energies (14 atoms, 48 k-points, bands at 5 k-points): 2.8 min on 16 vCPUs (AMD EPYC).", "Our DFT code, r²SCAN single point (14 atoms, 48 k-points): 9 s on 4 vCPUs (AMD EPYC).", "Our DFT code, HSE06 single point with band energies (14 atoms, 48 k-points, bands at 5 k-points): 2.3 min on 16 vCPUs (AMD EPYC).", "Our DFT code, r²SCAN single point with band energies (14 atoms, 84 k-points, bands at 4 k-points): 12 s on 4 vCPUs (AMD EPYC).", "Our DFT code, r²SCAN DFPT Γ-point phonons, permittivity and Born charges with their ground state (14 atoms, 48 k-points): 4.8 min on 16 vCPUs (AMD EPYC).", "pydefect, finite-size charge corrections, 11 runs: 2 to 3 s each on 4 vCPUs, summing to 26 s."]}}